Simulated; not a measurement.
{"formula": "FePt2Ag", "space_group": "R-3m", "property": "orbital make-up of the electronic states", "method": {"name": "r²SCAN, with Löwdin's projections of the states", "program": "our DFT code", "known_error": "In our tests on 61 crystals, our DFT code and VASP agreed within 0.05 eV on a centre and 1 point on a share nine times in ten, but another choice of orbitals often changes a share by 10 to 60% of itself, and typically moves a centre by 0.1 eV, or by 0.3 for an early metal's d and 0.7 for a metal's p."}, "notes": ["Our DFT code projects the states on free atoms' orbitals, made orthogonal by Löwdin's method, and our own script averages over energy, so counts and shares are approximate.", "A shell's centre is the mean energy of the middle 80% of its filled states, over all its element's atoms, and its marks are the means around their 10% and 90% points. Its count includes its share of the bonds, so a formally empty shell has one too.", "Energies are from the Fermi level, and states are counted down to −12 eV. A shell may have gaps between its marks, so its centre is a mean and needn't be a level. Weight in a distant band can pull a mark far out, and the centre too.", "Densities of states are of both spins, and are converged to about 5%, except beside narrow peaks and in dips. Those at the Fermi level are averaged over about 0.1 eV, so beside a steep edge they take in its tail.", "The rest of the states lies in shells that aren't named, such as most elements' outer s, or in no orbital, as between the atoms. Most metals' empty p shells aren't projected on, so their neighbours' counts and shares take in part of that weight.", "These states are calculated without spin–orbit coupling, which would split Pt 5d.", "The remaining notes are on the crystal's structure and ground state.", "r²SCAN puts the magnetic metals Cr, Fe and Co too low in energy beside many of their compounds, so one that has been made can seem unstable, most of all where that element is among its competing phases.", "r²SCAN can give a metal moments that are too large, or that the real one lacks, and can choose the wrong order."], "caution": "The crystal's structure or ground state is in some doubt; see the notes after the results.", "values": {"filled_shells": {"Fe 3d": {"electrons_per_atom": 6.5, "centre_eV": -3.46, "lower_mark_eV": -5.6, "upper_mark_eV": -0.9}, "Pt 5d": {"electrons_per_atom": 9.0, "centre_eV": -3.57, "lower_mark_eV": -6.1, "upper_mark_eV": -1.3}, "Ag 4d": {"electrons_per_atom": 9.9, "centre_eV": -4.81, "lower_mark_eV": -6.4, "upper_mark_eV": -2.9}}, "states_at_the_fermi_level_per_eV_per_atom": 0.55, "mean_states_per_eV_per_atom_in_ranges_from_the_fermi_level": {"−1.5 to 0 eV": 0.67, "−0.3 to 0 eV": 0.59, "0 to 0.3 eV": 0.56, "0 to 1.5 eV": 0.67}, "shares_at_the_fermi_level_percent": {"Pt 5d": 43, "Fe 3d": 33, "Ag 4d": 2, "the rest": 22}, "states_at_the_fermi_level_per_eV_per_atom_of_its_element": {"Fe 3d": 0.74, "Pt 5d": 0.47, "Ag 4d": 0.039}}, "structure": {"cell": {"a": 2.774, "c": 27.15}, "sites": [["Fe", "3a", 0, 0, 0], ["Pt", "6c", 0, 0, 0.2566], ["Ag", "3b", 0, 0, 0.5]], "relaxed_in": "r²SCAN", "starting_structure": "a calculated one from the Alexandria database"}, "ground_state": {"method": "r²SCAN", "program": "our DFT code", "energy_above_hull_meV_per_atom": 62, "magnetic_order": "ferromagnetic", "kind_of_order_is_decided_in_this_method": false}, "notes_on_the_results": {"notes": ["Within 1.5 eV of the Fermi level the density of states, per eV and atom and averaged over about 0.1 eV, is highest (1.17) at the lower end of that range. Within 1.5 eV of the Fermi level it is lowest (0.47) at the upper end of that range.", "The remaining notes are on the crystal's structure and ground state.", "The magnetic order is undecided, since the lowest states are too close to rank with confidence."]}, "run_times": {"this_property": ["Our DFT code, r²SCAN single point with density of states (4 atoms, 15×15×15 k-mesh, 27×27×27 k-mesh for the density of states, spin-polarised): 69 s on 16 vCPUs (AMD EPYC)."]}}